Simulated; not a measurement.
{"formula": "Al2(CN2)3", "space_group": "R-3c", "property": "point defect", "of": {"defect": "N on Al's site"}, "method": {"name": "DD-RSH-CAM supercell at one k-point, with the atoms held where r²SCAN left them after a search in PBEsol, and corrected for its size", "program": "VASP 6.6.1, with our DFT code for the band gap and the permittivities, and pydefect 0.10.1 for the correction"}, "notes": ["Charges from +2 to −2 were calculated, in a supercell of 88 atoms whose images lie 10.9 Å apart. There, at one mean-value k-point, away from Γ, VASP relaxed 20 defect structures with PBEsol, and then, with r²SCAN, the best at each charge that the defect held. A relaxation stops, often at its first step in the second functional, once it is predicted to gain under 4 meV more in the first or 8 meV in the second, and that gain is counted. One that runs out of steps may have up to 50 meV left. The size correction (after Kumagai and Oba) uses a static permittivity of 5.9 to 14.1 by axis.", "Each charge's spin was chosen at a k-point that splits degenerate levels, and in PBEsol unless another came close there, so a higher one may be the true one. Only the nearest neighbours are listed, so longer bonds may be left out.", "The remaining notes are on the crystal's structure and ground state.", "The gap in r²SCAN is typically 20 to 30% too narrow, by our tests."], "caution": "Some of these results are doubtful; see the notes after them.", "values": {"host_band_gap_eV": 5.56, "stable_charges": null, "transition_levels": [{"charges": "+1/0", "above_valence_band_eV": 1.1, "below_conduction_band_eV": 4.45}, {"charges": "0/-1", "above_valence_band_eV": null, "below_conduction_band_eV": null}, {"charges": "-1/-2", "above_valence_band_eV": null, "below_conduction_band_eV": null}]}, "structure": {"cell": {"a": 5.429, "c": 27.472}, "sites": [["Al", "12c", 0, 0, 0.1652], ["C", "18e", 0.3137, 0, 0.25], ["N", "36f", 0.001, 0.3874, 0.54]], "relaxed_in": "r²SCAN", "starting_structure": "a calculated one from the Alexandria database"}, "ground_state": {"method": "r²SCAN", "program": "our DFT code", "energy_above_hull_meV_per_atom": 70, "magnetic_order": "none"}, "notes_on_the_results": {"notes": ["VASP then ran DD-RSH-CAM on five of the defect's structures and on the perfect cell, with the atoms held. Those are the states that were stable in r²SCAN or might become so, and the hybrid hasn't tested any other charge. The valence-band top is the perfect cell's highest level, moved by r²SCAN's step from its k-point to the true top, and the gap of 5.6 eV is DD-RSH-CAM's by our DFT code. DD-RSH-CAM's share of exact exchange falls from 100% at short range to 28% at long range, which is the inverse of the crystal's electronic permittivity, and is half way between at 0.3 Å.", "The study in r²SCAN has these doubts. A separate search, for the crystal's doping limits, found this defect lower, with a formation energy at the valence-band top of 11.33 eV at a charge of −2, 15.71 eV at −3, 19.00 eV at −4 and 24.13 eV at −5. So which charges are stable isn't settled, nor is any level or energy that this undercuts. The hybrid ran only on its structures, so a level beside a charge of −1, −2, −3, −4 and −5 isn't settled here either.", "A charge of +2 isn't counted, since its last carriers may belong to the host, and stay near the defect only in so small a cell. But it may be a real state of the defect.", "As the Fermi level rises through the gap, the defect's charge seems to go from +2 to +1, then 0, then −1, then −2. (+2/+1) isn't settled, and came out 0.65 eV above the valence-band top and 4.90 eV below the conduction-band bottom. (+1/0) lies 1.10 eV above the valence-band top and 4.45 eV below the conduction-band bottom. (0/−1) isn't settled, and came out 2.85 eV above the valence-band top and 2.70 eV below the conduction-band bottom. (−1/−2) isn't settled, and came out 4.57 eV above the valence-band top and 0.99 eV below the conduction-band bottom.", "Counting from the valence-band top, the study from r²SCAN's energies, in HSE06's gap of 4.2 eV, has (+1/0) at 0.77 eV; (0/−1) at 2.02 eV; (−1/−2) at 3.48 eV. That puts (+1/0) 3.41 eV, (0/−1) 2.15 eV and (−1/−2) 0.70 eV below HSE06's conduction-band bottom. Not all of that study's levels are settled.", "At a charge of +2, with two unpaired electrons and 72% of the atoms' spin on four N and one C, it has 3 N at 1.47 Å, where Al had 6 N at 1.98 to 2.04 Å (of which 3 N are now 2.76 to 2.80 Å away), and lies 0.6 Å off the site. At a charge of +1, with one unpaired electron and 75% of the atoms' spin on two N and one C, it has 3 N at 1.47 Å, where Al had 6 N at 1.98 to 2.04 Å (of which 3 N are now 2.75 to 2.79 Å away), and lies 0.6 Å off the site. At a charge of 0, it has 3 N at 1.47 Å, where Al had 6 N at 1.98 to 2.04 Å (of which 3 N are now 2.76 Å away), and lies 0.6 Å off the site. At a charge of −1, with one unpaired electron and 70% of the atoms' spin on one N, it has 2 N at 1.39 Å, where Al had 6 N at 1.98 to 2.04 Å (of which 4 N are now 2.54 to 2.86 Å away), and lies 0.8 Å off the site. At a charge of −2, it has 2 N at 1.41 Å, where Al had 6 N at 1.98 to 2.04 Å (of which 4 N are now 2.55 to 2.88 Å away), and lies 0.8 Å off the site.", "At a charge of +2, DD-RSH-CAM leaves a force of 1.5 eV/Å, net of any in the perfect cell, on an atom, so that state might gain up to some tenths of an eV by relaxing."], "on_the_method": {"known_error": "This sort of defect wasn't checked systematically, but donors' levels deeper than 0.1 eV were 0.4 eV from measured ones on average, and anion vacancies' 0.2 eV."}}, "run_times": {"this_property": ["Our DFT code, r²SCAN DFPT permittivity and Born charges with their ground state (22 atoms, 49 k-points, further k-points of its own for the field's response): 12 s on 16 vCPUs (AMD EPYC).", "Our DFT code, RPA@r²SCAN dielectric matrix at one q-point with its ground state (22 atoms, 4 k-points, 975 empty bands, 150 eV screening cutoff): 33 s on 16 vCPUs (AMD EPYC).", "Our DFT code, DD-RSH-CAM single point (22 atoms, 25 k-points): 13 s on 16 vCPUs (AMD EPYC).", "Our DFT code, DD-RSH-CAM's screened stand-in single point with band energies (22 atoms, 25 k-points, bands at 2 k-points): 43 s on 16 vCPUs (AMD EPYC).", "Our DFT code, r²SCAN single point (22 atoms, 49 k-points): 4 s on 4 vCPUs (AMD EPYC 9R45).", "Our DFT code, HSE06 single point with band energies (22 atoms, 25 k-points, bands at 2 k-points): 28 s on 16 vCPUs (AMD EPYC).", "Our DFT code, r²SCAN single point with band energies (22 atoms, 108 k-points, bands at 4 k-points): 8 s on 4 vCPUs (AMD EPYC).", "Our DFT code, r²SCAN DFPT Γ-point phonons, permittivity and Born charges with their ground state (22 atoms, 49 k-points, further k-points of its own for the field's response): 25 s on 16 vCPUs (AMD EPYC).", "pydefect, finite-size charge corrections, 23 runs: 2 to 3 s each on 4 vCPUs (AMD EPYC), summing to 47 s.", "Its runs, timed or not, include those on the perfect crystal, and the semilocal search for the defect's structures."]}}